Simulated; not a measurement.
{"material": "amorphous Hf₅₃Al₂₇Si₂₀ oxide", "nominal_atomic_percent": {"Al": 9.42, "Hf": 18.5, "O": 65.1, "Si": 6.98}, "how_its_cells_were_made": "The learned potential PET-MAD-S 1.6 cooled 6 melts of about 102 atoms (starting temperature 4000 to 4200 K) at 89 to 93 K/ps, with its pressure corrected to DFT's, to 45% of their starting temperature, and then to 300 K in a few ps. VASP, in r²SCAN+rVV10 without spin, then relaxed each glass's atoms and volume at 0 K. Springs kept the hot anions from pairing. So fast a quench leaves more disorder than a real glass has, and the composition may really crystallise or unmix.", "cell": "Number 5 of 6. One cell's values scatter about the glass's.", "atoms_in_the_cell": {"Al": 10, "Hf": 18, "O": 65, "Si": 7}, "structure": {"method": "A learned potential's quench, last relaxed in r²SCAN+rVV10 by our DFT code.", "cubic_cell_side_angstrom": 10.7, "positions_angstrom": {"Al": [[2.61, 7.5, 5.45], [0.19, 6.72, 4.02], [3.42, 5.0, 4.52], [7.42, 9.06, 4.9], [7.08, 10.62, 2.36], [6.12, 3.78, 9.65], [5.57, 8.6, 0.9], [0.99, 9.68, 3.72], [9.74, 2.62, 9.24], [8.74, 10.56, 7.15]], "Hf": [[8.54, 7.46, 1.43], [9.38, 5.8, 9.48], [2.18, 7.77, 9.04], [2.05, 1.89, 3.85], [1.01, 0.28, 8.18], [5.84, 0.42, 9.4], [2.92, 6.96, 1.91], [4.42, 9.57, 4.04], [0.38, 4.63, 1.75], [7.91, 2.47, 1.53], [5.67, 5.09, 1.77], [5.41, 2.26, 4.19], [7.12, 8.05, 8.57], [8.34, 5.11, 3.81], [10.47, 7.7, 7.04], [0.2, 4.4, 5.71], [9.0, 10.67, 10.25], [7.32, 3.94, 6.9]], "O": [[2.38, 9.68, 8.73], [7.7, 10.14, 8.71], [2.31, 0.63, 6.73], [3.63, 6.48, 9.31], [9.32, 1.99, 0.13], [7.2, 6.13, 2.31], [0.23, 0.54, 4.14], [4.44, 0.62, 5.23], [0.95, 8.25, 4.75], [6.03, 7.93, 4.75], [5.76, 9.01, 9.93], [2.19, 8.38, 0.42], [3.91, 5.33, 2.85], [9.14, 8.87, 0.18], [0.42, 10.41, 10.22], [0.81, 2.32, 8.61], [2.56, 10.46, 3.74], [9.0, 9.44, 4.18], [7.01, 8.86, 1.88], [4.22, 6.21, 5.59], [9.5, 1.02, 8.41], [6.42, 10.27, 4.02], [7.86, 9.05, 6.59], [5.8, 7.37, 7.34], [6.32, 2.65, 5.88], [6.2, 4.8, 8.26], [8.91, 3.97, 5.55], [3.85, 1.65, 2.65], [4.57, 1.1, 0.04], [1.82, 7.48, 7.07], [3.67, 3.27, 4.57], [1.87, 5.76, 4.97], [9.23, 6.97, 3.3], [3.64, 9.08, 5.93], [6.45, 3.94, 3.3], [1.31, 3.0, 2.42], [3.31, 7.87, 3.67], [9.06, 3.86, 2.28], [4.86, 7.03, 1.17], [6.98, 3.9, 0.49], [8.76, 6.96, 7.92], [6.32, 1.57, 2.47], [4.59, 9.86, 1.85], [10.4, 9.72, 7.25], [8.8, 3.95, 8.54], [10.07, 6.41, 5.64], [2.77, 3.98, 9.08], [7.67, 6.78, 10.19], [0.49, 9.38, 2.07], [0.27, 7.15, 9.06], [2.32, 5.37, 0.59], [6.54, 2.22, 8.97], [10.5, 4.91, 3.75], [0.64, 4.81, 7.66], [4.72, 4.41, 10.65], [1.17, 2.8, 5.36], [7.31, 0.43, 0.55], [9.8, 6.0, 0.74], [0.17, 4.13, 10.1], [8.65, 0.86, 2.85], [1.1, 6.46, 2.48], [4.79, 0.06, 7.78], [6.89, 5.59, 5.58], [2.32, 0.3, 1.04], [8.75, 0.86, 5.69]], "Si": [[3.86, 0.63, 1.39], [1.21, 3.87, 8.83], [1.32, 9.77, 0.75], [3.38, 5.09, 10.08], [9.31, 0.35, 4.26], [5.75, 6.74, 5.86], [3.75, 10.63, 6.57]]}}, "density": {"method": "The volume that VASP's r²SCAN+rVV10 gave after the learned potential's quench.", "known_error": "It was 4% from the measured density (root mean square) in 45 oxide glasses and dense films.", "g_per_cm3": 6.4}, "thermal_conductivity": {"method": "Calculated by the harmonic theory of Allen and Feldman, in r²SCAN+rVV10 without spin, by our plane-wave PAW DFT code. That relaxed the cell's atoms again at its volume, to 0.003 eV/Å, and found its force constants by perturbation theory, at 500 eV and Γ. They were interpolated to 4×4×4 wavevectors, with the long-ranged forces of the Born charges. A mode's diffusivity sums its couplings to the others by the heat flux, and we gave that sum's delta function a Gaussian's standard deviation of 1.3 meV, which is four spacings of the lower half of the modes. The modes have Bose–Einstein statistics, and the structure is frozen at every temperature. Anharmonicity, the long free paths of sound waves, any electrons' heat and a film's interfaces are left out.", "known_error": "It usually reads low, and it failed its check on films. For about 55 bulk oxide glasses at room temperature, it gave a median 0.8 of the measured value, and 0.65 to 1.1 for eight in ten. About a quarter of those were measured as diffusivities, which we multiplied by our own heat capacities. For 19 oxide and nitride films the median was 0.8 too, but that range was 0.5 to 1.6, and it predicted the changes between one laboratory's films no better than assuming none. In–Zn and In–Ga–Zn oxides read 0.45 to 0.75, and no oxide of Hf or Zr could be checked. Other temperatures are nearly unchecked, and the cold values can be much lower still, as Si₃N₄'s was at 100 K.", "at_300_k_w_per_m_k": 0.731, "along_x_y_and_z_at_300_k_w_per_m_k": [0.77, 0.713, 0.71], "by_temperature_w_per_m_k": {"100 K": 0.339, "150 K": 0.477, "200 K": 0.586, "250 K": 0.668, "300 K": 0.731, "400 K": 0.814, "500 K": 0.863, "600 K": 0.894}}, "dielectric_response": {"method": "Perturbation theory in r²SCAN+rVV10 by our DFT code, on a shifted 2×2×2 mesh, with the ions' part from the harmonic modes at Γ. One soft mode can dominate that part in a cell.", "known_error": "These weren't themselves checked against measurements. In 356 oxide cells both constants were a median 2% above those of a method in VASP, whose static constant erred by about 25% against measured oxides. That one was 1.6 to 1.8 times too high for five of nine films with much La or Zr, and only 0.4 to 0.6 of the four highest measured constants, those of Nb₂O₅, SrTa₂O₆, LaLuO₃ and a bismuth borate.", "electronic_dielectric_constant": 3.46, "static_dielectric_constant": 11.8, "mean_born_charges_e": {"Al": 2.9, "Hf": 4.73, "O": -2.13, "Si": 3.48}}, "run_times": ["r²SCAN+rVV10 relaxation, perturbation theory with a field and Allen–Feldman sums in our DFT code (100 atoms): 593 s on 16 vCPUs (AMD EPYC)."]}